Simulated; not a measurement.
{"formula": "Li5TcO5", "space_group": "C2/m", "property": "electric field gradients and quadrupole couplings", "method": {"name": "r²SCAN", "program": "dft", "known_error": "In our tests on 74 crystals, none a known magnet or with a U, 83 quadrupole couplings lay typically 10% from the measured ones, but small ones can be far off, and in four salts with nearly degenerate d orbitals Fe's Mössbauer splittings were mostly 1.6 to 3 times too large."}, "notes": ["The gradients are for atoms at rest. Vzz is the tensor's principal value of largest size. A coupling is the size of eQVzz/h, for the isotope's tabulated quadrupole moment Q (Stone, IAEA, INDC(NDS)-0833, 2021). A site's number counts its element's sites in the structure's order.", "The gradients are those of the magnetic state, whose order, uneven filling of the orbitals or slight distortion can give a site a gradient or an asymmetry that the structure's symmetry forbids. Where it makes a site's atoms differ, the largest is given. An NQR line leaves out the hyperfine field of that order, which would split it.", "The remaining notes are on the crystal's structure and ground state.", "r²SCAN can choose the wrong magnetic order, or give one to a crystal that really has none."], "caution": "Some of these results are doubtful; see the notes after them.", "structure": {"cell": {"a": 9.515, "b": 3.958, "c": 5.7, "beta": 108.63}, "sites": [["Li", "2a", 0, 0, 0], ["Li", "4i", 0.2944, 0, 0.1618], ["Li", "4i", 0.3129, 0, 0.6367], ["Tc", "2c", 0, 0, 0.5], ["O", "2d", 0, 0.5, 0.5], ["O", "4i", 0.1465, 0, 0.3269], ["O", "4i", 0.1557, 0, 0.8178]], "relaxed_in": "r²SCAN", "starting_structure": "a calculated one from the Alexandria database"}, "values": {"sites": {"Li1": {"Vzz_1e21_V_per_m2": 0.45, "asymmetry": 0.34, "Vzz_axis": "along b", "isotope": "7Li", "quadrupole_coupling_size_MHz": 0.44, "highest_NQR_line_MHz": 0.224}, "Li2": {"Vzz_1e21_V_per_m2": -0.141, "asymmetry": 0.76, "Vzz_axis": "along b", "isotope": "7Li", "quadrupole_coupling_size_MHz": 0.137, "highest_NQR_line_MHz": 0.075}, "Li3": {"Vzz_1e21_V_per_m2": -0.147, "asymmetry": 0.83, "Vzz_axis": "along b (towards a neighbouring O)", "isotope": "7Li", "quadrupole_coupling_size_MHz": 0.142, "highest_NQR_line_MHz": 0.079}, "Tc": {"Vzz_1e21_V_per_m2": -7.8, "asymmetry": 0.41, "isotope": "99Tc", "quadrupole_coupling_size_MHz": 24.3, "highest_NQR_line_MHz": 4.0}, "O1": {"Vzz_1e21_V_per_m2": 7.78, "asymmetry": 0.13, "isotope": "17O", "quadrupole_coupling_size_MHz": 4.81, "highest_NQR_line_MHz": 1.44}, "O2": {"Vzz_1e21_V_per_m2": -3.31, "asymmetry": 0.75, "isotope": "17O", "quadrupole_coupling_size_MHz": 2.05, "highest_NQR_line_MHz": 0.566}, "O3": {"Vzz_1e21_V_per_m2": -4.61, "asymmetry": 0.09, "isotope": "17O", "quadrupole_coupling_size_MHz": 2.85, "highest_NQR_line_MHz": 0.854}}}, "ground_state": {"method": "r²SCAN", "program": "dft", "energy_above_hull_meV_per_atom": 13, "magnetic_order": "antiferromagnetic"}, "notes_on_the_results": {"notes": ["Where the asymmetry is near 1, Vzz's sign and axis say little.", "The remaining notes are on the crystal's structure and ground state.", "Against the structure on which the magnetic orders were first compared, the lowest one's relaxation strains the crystal by up to 2.2% and shifts atoms by up to 0.07 Å.", "Without a U, the gap in r²SCAN of a compound with moments on an open d shell can be several times too narrow."]}, "run_times": {"this_property": ["r²SCAN single point with electric field gradients (22 atoms, 210 k-points, spin-polarised): 37 s on 16 vCPUs (Intel Xeon)."]}}